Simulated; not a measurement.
{"formula": "NaMgHgF5", "space_group": "C2/c", "property": "electric field gradients and quadrupole couplings", "method": {"name": "r²SCAN", "program": "dft", "known_error": "These runs use's own PAW data, which differ from the ground state's."}, "notes": ["The gradients are for atoms at rest. Vzz is the tensor's principal value of largest size. A coupling is the size of eQVzz/h, for the isotope's tabulated quadrupole moment Q (Stone, IAEA, INDC(NDS)-0833, 2021). A site's number counts its element's sites in the structure's order.", "Spin–orbit coupling is left out, which can move the gradients at and beside Hg. In our tests it moved some heavy elements' by next to nothing, and Bi's in Bi₂Se₃ by over half.", "We haven't compared a gradient at Hg with measurement, so the known error doesn't cover it.", "The remaining notes are on the crystal's structure and ground state.", "The gap of a halide in r²SCAN is typically 25 to 35% too narrow, by our tests.", "With spin–orbit coupling a gap in r²SCAN is usually too narrow, so it needn't be nearer the real one than the gap without."], "caution": "The crystal's structure or ground state is in some doubt; see the notes after the results.", "values": {"sites": {"Na": {"Vzz_1e21_V_per_m2": 1.21, "asymmetry": 0.41, "isotope": "23Na", "quadrupole_coupling_size_MHz": 3.04, "highest_NQR_line_MHz": 1.56}, "Mg": {"Vzz_1e21_V_per_m2": 0.7, "asymmetry": 0.58, "isotope": "25Mg", "quadrupole_coupling_size_MHz": 3.36, "highest_NQR_line_MHz": 0.954}, "Hg": {"Vzz_1e21_V_per_m2": 41.7, "asymmetry": 0.02, "Vzz_axis": "at 68° to its shortest bond (to F)", "isotope": "201Hg", "quadrupole_coupling_size_MHz": 390, "highest_NQR_line_MHz": 195}, "F1": {"Vzz_1e21_V_per_m2": -6.13, "asymmetry": 0.62}, "F2": {"Vzz_1e21_V_per_m2": 7.03, "asymmetry": 0.34}, "F3": {"Vzz_1e21_V_per_m2": 8.55, "asymmetry": 0.37}}}, "structure": {"cell": {"a": 8.102, "b": 9.436, "c": 7.766, "beta": 128.67}, "sites": [["Na", "4e", 0, 0.3432, 0.25], ["Mg", "4a", 0, 0, 0], ["Hg", "4e", 0, 0.7116, 0.25], ["F", "4e", 0, 0.9584, 0.25], ["F", "8f", 0.0503, 0.208, 0.511], ["F", "8f", 0.1936, 0.4708, 0.7915]], "relaxed_in": "r²SCAN", "starting_structure": "a calculated one from the Alexandria database"}, "ground_state": {"method": "r²SCAN", "program": "dft", "energy_above_hull_meV_per_atom": 88, "magnetic_order": "none"}, "notes_on_the_results": {"notes": ["The remaining notes are on the crystal's structure and ground state.", "The crystal's relaxation moved far from the starting structure."]}, "run_times": {"this_property": ["r²SCAN single point with electric field gradients (16 atoms, 160 k-points): 14 s on 4 vCPUs (AMD EPYC)."]}}